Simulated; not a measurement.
{"formula": "ZrPd15Sn4", "space_group": "P4/mmm", "property": "plasma frequency and Fermi velocity", "method": {"name": "r²SCAN", "program": "The DFT code and BoltzTraP2 26.3.1", "known_error": "In our tests on 28 metals, its plasma frequencies missed the measured ones by 13% in the median and were mostly too high, most of all in the magnets Fe and FeSn, at 1.7 and 2.6 times the measured."}, "notes": ["BoltzTraP2 interpolated the bands from 455 irreducible k-points. The sums over the Fermi surface are at 300 K, without spin–orbit coupling. The plasma frequency is Drude's, unscreened. All electrons are taken to have one mean free path λ, which isn't calculated. Correlations that make electrons heavier are left out."], "values": {"plasma_frequency_eV": 2.24, "rms_fermi_velocity_1e5_m_per_s": 3.84, "resistivity_times_mean_free_path_1e-16_ohm_m2": 39.7, "lowest_plasma_frequency_eV": 1.59, "highest_plasma_frequency_eV": 2.5, "resistivity_times_mean_free_path_along_best_axis_1e-16_ohm_m2": 32.5, "resistivity_times_mean_free_path_along_worst_axis_1e-16_ohm_m2": 71.3}, "structure": {"cell": {"a": 4.003, "c": 19.994}, "sites": [["Zr", "1a", 0, 0, 0], ["Pd", "1c", 0.5, 0.5, 0], ["Pd", "2e", 0, 0.5, 0.5], ["Pd", "2h", 0.5, 0.5, 0.1992], ["Pd", "2h", 0.5, 0.5, 0.3995], ["Pd", "4i", 0, 0.5, 0.0987], ["Pd", "4i", 0, 0.5, 0.2997], ["Sn", "2g", 0, 0, 0.2014], ["Sn", "2g", 0, 0, 0.4006]], "relaxed_in": "r²SCAN", "starting_structure": "a calculated one from the Alexandria database"}, "ground_state": {"method": "r²SCAN", "program": "dft", "energy_above_hull_meV_per_atom": 0, "magnetic_order": "none"}, "notes_on_the_results": {"notes": ["The plasma frequency is 2.50 eV in the ab plane and 1.59 along c, with a root mean square of 2.24. On their own k-mesh, these sums have 0.21 states per eV and atom at the Fermi level.", "The resistivity times λ is 32.5 × 10⁻¹⁶ Ω m² in the ab plane and 71.3 along c, with a harmonic mean of 39.7."]}, "run_times": {"this_property": ["r²SCAN single point with band energies, 7 runs (20 atoms, 144 k-points): from 29 s (bands at 84 k-points) to 1.8 min (bands at 320 k-points) on 16 vCPUs (Intel Xeon), summing to 7.8 min.", "BoltzTraP2, band interpolation and Boltzmann transport, 4 runs (20 atoms, 14 bands): from 3 s (40 irreducible k-points) to 6 s (455 irreducible k-points) on 4 vCPUs (AMD EPYC), summing to 15 s.", "Together these used 2.1 vCPU-hours."]}}